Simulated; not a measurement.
{"formula": "Sc6Ru5Au", "space_group": "Immm", "property": "plasma frequency and Fermi velocity", "method": {"name": "r²SCAN", "program": "The DFT code and BoltzTraP2 26.3.1", "known_error": "In our tests on 28 metals, its plasma frequencies missed the measured ones by 13% in the median and were mostly too high, most of all in the magnets Fe and FeSn, at 1.7 and 2.6 times the measured."}, "notes": ["BoltzTraP2 interpolated the bands from 3306 irreducible k-points. The sums over the Fermi surface are at 300 K, without spin–orbit coupling. The plasma frequency is Drude's, unscreened. All electrons are taken to have one mean free path λ, which isn't calculated. Correlations that make electrons heavier are left out."], "structure": {"cell": {"a": 4.556, "b": 6.456, "c": 13.604}, "sites": [["Sc", "4g", 0, 0.2372, 0], ["Sc", "8l", 0, 0.2566, 0.3287], ["Ru", "2b", 0, 0.5, 0.5], ["Ru", "4i", 0, 0, 0.167], ["Ru", "4j", 0.5, 0, 0.3356], ["Au", "2c", 0.5, 0.5, 0]], "relaxed_in": "r²SCAN", "starting_structure": "a calculated one from the Alexandria database"}, "values": {"plasma_frequency_eV": 5.58, "rms_fermi_velocity_1e5_m_per_s": 6.21, "resistivity_times_mean_free_path_1e-16_ohm_m2": 10.4, "lowest_plasma_frequency_eV": 5.44, "highest_plasma_frequency_eV": 5.81, "resistivity_times_mean_free_path_along_best_axis_1e-16_ohm_m2": 9.73, "resistivity_times_mean_free_path_along_worst_axis_1e-16_ohm_m2": 11.0}, "ground_state": {"method": "r²SCAN", "program": "dft", "energy_above_hull_meV_per_atom": 0, "magnetic_order": "none"}, "notes_on_the_results": {"notes": ["The plasma frequency is 5.81 eV along b, 5.47 along a and 5.44 along c, with a root mean square of 5.58. On their own k-mesh, these sums have 0.51 states per eV and atom at the Fermi level.", "The resistivity times λ is 9.73 × 10⁻¹⁶ Ω m² along b, 10.7 along a and 11.0 along c, with a harmonic mean of 10.4."]}, "run_times": {"this_property": ["r²SCAN single point with band energies, 11 runs (12 atoms, 240 k-points): from 12 s (bands at 77 k-points) to 43 s (bands at 1,102 k-points) on 16 vCPUs (AMD EPYC), summing to 5.1 min.", "BoltzTraP2, band interpolation and Boltzmann transport, 4 runs (12 atoms, 8 bands): from 6 s (77 irreducible k-points) to 11 s (1,178 irreducible k-points) on 4 vCPUs (AMD EPYC), summing to 34 s.", "BoltzTraP2, band interpolation and Boltzmann transport (12 atoms, 8 bands, 3,306 irreducible k-points): 54 s on 32 vCPUs (AMD EPYC).", "Together these used 1.9 vCPU-hours."]}}